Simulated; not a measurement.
{"material": "amorphous Sb₅₇S₄₃", "family": "selector and phase-change alloys", "design": {"base": "Sb", "second": "S", "second_percent": 43, "third": null, "third_percent": 0, "fourth": null, "fourth_percent": 0}, "nominal_atomic_percent": {"S": 43.0, "Sb": 57.0}, "method": "One cell of this glass, which learned potentials quenched from the melt and DFT then relaxed. One cell's values scatter about the glass's. The melts were cooled under a load, which was chosen to bring six trial glasses near their measured densities. So fast a quench leaves more disorder than a real glass has, and the composition may really crystallise or unmix. The cells were relaxed in r²SCAN+rVV10 at one k-point, without spin, first by VASP and then more tightly by our DFT code, which moved this cell's atoms by up to 0.07 Å. The density, the neighbours, the spectrum and HSE06's levels are our DFT code's, of the cells as it left them. The moduli, the formation energy and any dielectric constant are VASP's, of the cells as VASP had left them. A cell counts as relaxed if no force is over 0.15 eV/Å. A learned potential proposes how the ions follow a strain or a field, and directions in which it slides are pinned. That can leave one cell's modulus a fifth too high. The moduli are Voigt's averages, an upper bound. Neighbours are counted within 0.4 Å of the sum of their covalent radii but not across four-membered rings, and their means are over the atoms. The mean bond length averages each kind of bond's median. The formation energy is from the elements' crystals and molecules, whose runs had their own cutoff and k-meshes, with no correction. The electrons' responses are plain r²SCAN's. The spectrum is our DFT code's, of independent electrons on a 2×2×2 mesh, with the empty bands raised by HSE06's shift. Tauc's line is fitted where α is 100,000 to 400,000 per cm. The index is at 1550 nm, from that spectrum alone. The index leaves out the defects' absorption, below the Tauc gap or under 0.25 eV in r²SCAN. From that cut up to the foot of the range of Tauc's fit, or to 0.2 eV above the cut if that is higher, ε₂ is capped by a curve of Tauc's form, (1 − cut/E)², which is scaled to meet the spectrum there, so that ε₂ falls to zero with no step. That shape is a choice. The cut, and the share of ε₂ that the cap keeps, are the whole glass's. A nearly gapless cell's index can be a fifth from the others'. In plain r²SCAN this cell's gap is 0.29 eV at Γ, but 0.03 eV on the spectrum's mesh, so a gap at Γ overstates its band gap.", "check_against_measurements": {"summary": "Against measurements on chalcogenide films and glasses, this method's mean error, and its root-mean-square error in a change, were: density 3% low and 4% (32 cases, and 1 with no value); Young's modulus 14% low and 20% (32 cases); index 7% high and 11% (18 cases); dielectric constant κ 4% high and 24% (8 cases, and 2 with no value); Tauc gap 22% low and 29% (27 cases). Over amorphous materials of all sorts, they were 1% high and 2% for 50 bond lengths, and 1% high and 13% for 53 coordination numbers. Between like materials the Tauc gap did no better than predicting no change. There were too few cases to judge dielectric constant κ. No formation energy or thermal conductivity was compared. The check didn't have the cap on the spectrum, or our DFT code's relaxation, spectra and levels, so the errors with those are untested.", "properties": {"density": {"bar": "met", "least_change_taken_as_resolved": "10%"}, "Young's modulus": {"bar": "missed, with an error in a change of 20%, against a bar of 13% and 44% for predicting no change", "least_change_taken_as_resolved": "22%"}, "refractive index": {"bar": "missed, with an error in a change of 11%, against a bar of 3.5% and 22% for predicting no change", "least_change_taken_as_resolved": "13%"}, "mean bond length": {"bar": "missed, with an error in a change of 2.7% among films, against a bar of 2% and 22% for predicting no change", "least_change_taken_as_resolved": "4%"}, "mean coordination number": {"bar": "missed, with an error in a change of 13% (15% among films), against a bar of 10% and 69% for predicting no change", "least_change_taken_as_resolved": "17%"}}, "failed": {"Tauc gap, between like materials": "an error in a change of 29%, against a bar of 9% and 24% for predicting no change"}}, "atoms_in_the_cell": {"S": 42, "Sb": 56}, "density_g_per_cm3": 4.772, "youngs_modulus_gpa": null, "mean_coordination": 2.653, "mean_bond_length_angstrom": 2.638, "formation_energy_ev_per_atom": -0.082, "refractive_index": 3.85, "tauc_gap_ev": 0.675, "bulk_modulus_gpa": null, "shear_modulus_gpa": null, "hse06_gap_between_levels_at_gamma_ev": 0.395, "failures": ["It gave no response to a field. As VASP had left it, its gap in r²SCAN is under 0.25 eV, which is too narrow for a finite field."], "structure_from_the_learned_potential": {"cubic_cell_side_angstrom": 14.113, "positions_angstrom": {"S": [[9.435, 10.297, 3.666], [8.639, 6.542, 8.539], [3.138, 7.542, 8.736], [10.597, 6.233, 12.993], [7.162, 5.289, 13.373], [2.548, 7.573, 4.844], [8.545, 12.413, 10.024], [6.17, 1.138, 7.708], [5.71, 4.849, 9.261], [7.541, 1.804, 10.902], [0.287, 1.651, 3.312], [2.351, 6.929, 12.354], [14.046, 12.718, 5.795], [4.614, 9.985, 6.372], [4.391, 12.184, 3.382], [6.73, 10.329, 0.978], [0.891, 12.229, 2.222], [11.773, 4.941, 2.184], [10.955, 3.921, 9.594], [3.528, 0.903, 1.702], [0.144, 4.891, 8.754], [14.078, 4.384, 12.633], [5.903, 9.969, 9.788], [7.895, 13.069, 2.803], [8.013, 10.149, 7.153], [11.114, 1.432, 2.533], [12.468, 3.413, 5.736], [9.139, 4.528, 4.445], [6.855, 7.619, 4.908], [3.795, 11.711, 13.597], [2.44, 4.184, 3.413], [1.898, 1.965, 10.222], [4.918, 3.65, 5.712], [13.279, 1.374, 8.134], [12.468, 10.275, 0.411], [9.042, 7.375, 2.041], [4.904, 2.365, 12.962], [11.87, 7.48, 9.799], [4.695, 13.499, 10.304], [5.799, 3.908, 2.188], [9.272, 13.32, 6.503], [5.17, 7.231, 1.503]], "Sb": [[5.404, 9.515, 4.039], [10.916, 5.971, 8.124], [5.151, 8.894, 13.798], [9.696, 12.969, 13.46], [1.953, 4.106, 7.201], [8.606, 1.335, 0.674], [6.149, 8.532, 7.666], [1.421, 4.374, 0.778], [1.67, 10.091, 3.496], [9.253, 4.946, 1.946], [11.409, 9.941, 7.044], [7.438, 11.459, 4.786], [0.189, 9.76, 10.85], [12.26, 1.169, 4.645], [11.601, 10.992, 11.44], [9.167, 1.468, 5.393], [9.381, 4.617, 11.484], [8.154, 2.59, 7.84], [0.612, 10.785, 13.606], [13.623, 14.028, 13.656], [5.184, 13.516, 5.468], [13.151, 9.098, 4.014], [3.258, 5.214, 9.538], [1.559, 1.133, 7.951], [11.962, 11.626, 4.772], [2.654, 1.521, 13.601], [11.531, 5.322, 4.601], [9.26, 7.989, 4.416], [11.832, 12.561, 1.3], [5.227, 1.834, 9.933], [1.503, 11.109, 6.785], [2.159, 8.804, 0.954], [4.634, 5.308, 3.91], [13.175, 2.393, 1.179], [13.978, 8.728, 6.79], [11.41, 0.534, 11.839], [9.96, 9.016, 10.131], [2.118, 13.904, 3.458], [6.875, 7.264, 11.936], [13.926, 6.828, 12.649], [3.051, 8.766, 10.907], [6.728, 4.988, 6.996], [9.357, 8.361, 12.896], [6.819, 1.003, 3.725], [6.688, 11.883, 8.476], [0.754, 12.194, 9.397], [5.607, 12.547, 1.105], [2.831, 13.207, 11.931], [0.115, 6.868, 1.443], [13.556, 2.934, 10.126], [9.923, 14.033, 8.797], [6.678, 0.554, 12.851], [1.052, 5.743, 4.779], [4.888, 5.1, 0.26], [10.613, 2.82, 13.35], [12.078, 12.035, 8.848]]}}, "structure_relaxed_by_dft": {"cubic_cell_side_angstrom": 14.163, "positions_angstrom": {"S": [[9.54, 10.397, 3.62], [8.747, 6.707, 8.422], [3.248, 7.717, 8.773], [10.582, 6.122, 12.857], [7.187, 5.245, 13.378], [2.627, 7.592, 5.02], [8.762, 12.44, 10.088], [5.997, 1.304, 7.677], [5.755, 4.87, 9.23], [7.425, 1.711, 10.878], [0.296, 1.627, 3.103], [2.57, 6.999, 12.368], [0.057, 12.786, 5.921], [4.682, 10.091, 6.303], [4.42, 12.265, 3.496], [6.665, 10.358, 1.072], [0.874, 12.218, 2.391], [11.781, 5.043, 2.105], [10.895, 3.926, 9.459], [3.573, 0.704, 1.686], [0.138, 4.93, 8.814], [0.223, 4.301, 12.679], [5.928, 10.157, 9.739], [7.853, 13.255, 2.824], [8.073, 10.251, 7.115], [11.115, 1.519, 2.508], [12.598, 3.39, 5.618], [9.216, 4.607, 4.43], [6.966, 7.73, 4.887], [3.769, 11.737, 13.631], [2.34, 4.27, 3.548], [1.729, 1.884, 10.448], [4.816, 3.778, 5.772], [13.322, 1.376, 8.16], [12.443, 10.354, 0.615], [9.056, 7.44, 1.945], [4.868, 2.387, 12.985], [11.945, 7.512, 9.794], [4.507, 13.586, 10.333], [5.598, 3.855, 2.158], [9.266, 13.365, 6.637], [5.196, 7.223, 1.435]], "Sb": [[5.493, 9.585, 3.967], [10.991, 6.006, 8.078], [5.256, 8.891, 13.784], [9.594, 13.002, 13.697], [1.978, 4.068, 7.314], [8.527, 1.373, 0.568], [6.156, 8.682, 7.688], [1.511, 4.371, 0.905], [1.699, 10.019, 3.569], [9.279, 4.991, 1.925], [11.543, 10.061, 7.119], [7.58, 11.505, 4.723], [0.098, 9.676, 11.103], [12.396, 1.165, 4.508], [11.628, 10.954, 11.433], [9.192, 1.417, 5.477], [9.274, 4.57, 11.34], [8.084, 2.628, 7.824], [0.498, 10.792, 13.799], [13.595, 14.114, 13.699], [5.288, 13.443, 5.673], [13.245, 9.071, 4.141], [3.333, 5.344, 9.501], [1.456, 0.633, 8.342], [12.188, 11.659, 4.83], [2.66, 1.568, 13.743], [11.621, 5.331, 4.553], [9.333, 8.042, 4.303], [11.849, 12.713, 1.376], [5.101, 1.868, 9.955], [1.647, 11.09, 6.74], [2.17, 8.847, 0.962], [4.561, 5.372, 3.88], [13.103, 2.544, 1.028], [14.078, 8.784, 6.936], [11.299, 0.343, 11.97], [9.995, 8.981, 10.092], [2.086, 13.963, 3.53], [6.918, 7.234, 11.961], [0.038, 6.733, 12.594], [3.174, 8.917, 10.96], [6.701, 5.027, 6.931], [9.43, 8.296, 12.864], [6.78, 1.015, 3.942], [6.934, 12.059, 8.435], [0.952, 12.027, 9.441], [5.507, 12.599, 1.124], [2.741, 13.299, 12.065], [0.122, 6.932, 1.298], [13.573, 2.976, 10.14], [10.159, 14.123, 8.933], [6.564, 0.521, 12.853], [1.076, 5.796, 5.116], [4.858, 5.106, 0.185], [10.489, 2.788, 13.229], [12.277, 12.102, 8.933]]}}, "structure_as_vasp_had_left_it": {"cubic_cell_side_angstrom": 14.156, "positions_angstrom": {"S": [[9.527, 10.412, 3.611], [8.742, 6.708, 8.439], [3.248, 7.701, 8.769], [10.563, 6.133, 12.855], [7.181, 5.249, 13.36], [2.61, 7.598, 4.999], [8.772, 12.432, 10.086], [6.003, 1.311, 7.675], [5.747, 4.854, 9.248], [7.44, 1.701, 10.879], [0.292, 1.645, 3.154], [2.568, 6.981, 12.361], [0.07, 12.773, 5.893], [4.675, 10.086, 6.317], [4.405, 12.27, 3.507], [6.645, 10.36, 1.089], [0.879, 12.211, 2.368], [11.765, 4.993, 2.112], [10.903, 3.926, 9.463], [3.561, 0.712, 1.688], [0.147, 4.918, 8.8], [0.213, 4.283, 12.663], [5.942, 10.137, 9.744], [7.827, 13.261, 2.815], [8.07, 10.25, 7.106], [11.104, 1.456, 2.531], [12.547, 3.396, 5.645], [9.175, 4.606, 4.42], [6.962, 7.735, 4.875], [3.744, 11.732, 13.635], [2.355, 4.277, 3.53], [1.755, 1.877, 10.424], [4.822, 3.784, 5.772], [13.347, 1.364, 8.123], [12.427, 10.325, 0.606], [9.083, 7.455, 1.941], [4.87, 2.394, 12.979], [11.943, 7.511, 9.793], [4.526, 13.566, 10.327], [5.616, 3.862, 2.166], [9.25, 13.367, 6.64], [5.216, 7.221, 1.439]], "Sb": [[5.481, 9.597, 3.969], [10.989, 6.003, 8.075], [5.241, 8.896, 13.782], [9.588, 13.008, 13.691], [1.985, 4.055, 7.29], [8.542, 1.395, 0.589], [6.164, 8.666, 7.681], [1.495, 4.354, 0.874], [1.692, 9.998, 3.559], [9.259, 4.997, 1.911], [11.531, 10.059, 7.113], [7.57, 11.523, 4.733], [0.106, 9.668, 11.081], [12.372, 1.155, 4.554], [11.634, 10.967, 11.416], [9.181, 1.426, 5.468], [9.263, 4.566, 11.339], [8.094, 2.638, 7.833], [0.492, 10.778, 13.79], [13.613, 14.08, 13.712], [5.269, 13.458, 5.688], [13.217, 9.059, 4.123], [3.316, 5.323, 9.504], [1.496, 0.626, 8.308], [12.171, 11.661, 4.813], [2.653, 1.57, 13.727], [11.583, 5.33, 4.554], [9.337, 8.058, 4.305], [11.84, 12.684, 1.392], [5.109, 1.864, 9.962], [1.661, 11.069, 6.706], [2.162, 8.818, 0.95], [4.571, 5.386, 3.882], [13.111, 2.508, 1.078], [14.066, 8.768, 6.924], [11.317, 0.35, 11.967], [9.993, 8.989, 10.071], [2.082, 13.945, 3.543], [6.9, 7.24, 11.94], [0.029, 6.72, 12.563], [3.175, 8.905, 10.954], [6.699, 5.042, 6.949], [9.415, 8.313, 12.851], [6.755, 1.033, 3.936], [6.927, 12.053, 8.442], [0.979, 12.017, 9.417], [5.487, 12.608, 1.128], [2.739, 13.292, 12.043], [0.086, 6.92, 1.283], [13.579, 2.951, 10.116], [10.152, 14.133, 8.931], [6.573, 0.527, 12.868], [1.066, 5.786, 5.091], [4.857, 5.103, 0.187], [10.515, 2.806, 13.234], [12.289, 12.118, 8.91]]}}, "notes_on_the_results": {"why_null": "Values of youngs_modulus_gpa, bulk_modulus_gpa and shear_modulus_gpa that aren't known to be sound are left out."}, "run_times": ["melt and quench on a learned NEP in LAMMPS, and an anneal on PET-MAD-S 1.6, 6 runs (98 to 102 atoms): 1,175 to 1,272 s each on 4 vCPUs (AMD EPYC).", "r²SCAN+rVV10 relaxation in our DFT code, 6 runs (98 to 102 atoms): 46 to 95 s each on 8 vCPUs (AMD EPYC).", "r²SCAN optical spectrum and HSE06 levels in our DFT code, 6 runs (98 to 102 atoms): 80 to 160 s each on 16 vCPUs (AMD EPYC)."]}